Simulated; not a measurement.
{"formula": "Tl2BiP2S7", "space_group": "C2/c", "property": "relaxed structure and ground state", "method": {"name": "r²SCAN0", "program": "dft", "in_general": "The crystal is relaxed with density functional theory in a plane-wave PAW code, using r²SCAN0, a hybrid of r²SCAN with a quarter of exact exchange, with spin. DFT starts from a learned potential's guess (PET-MAD or PET-OMat) where that lies near the starting structure, and from the starting structure too where the guess goes far. A few collinear magnetic orders are tried wherever a moment survives, and the relaxation keeps the starting symmetry unless such an order lowers it. All this is at 0 K, for perfectly ordered crystals, without zero-point energy, spin–orbit coupling, a Hubbard U or long-range dispersion forces. Here r²SCAN relaxes each crystal first and searches its magnetic orders. r²SCAN0 then relaxes it again on a coarser k-mesh, and its energy is corrected to the usual mesh by the change that r²SCAN shows between the two. In HSE06, where we tested it, that leaves an error of about 2 meV per atom in an insulator, and up to 20 in a metal. Where both functionals give a crystal no moments and a gap of over 0.15 eV, and r²SCAN shows that the coarser mesh displaces its structure, that is corrected in the same way.", "caveats": ["Here k is in the reciprocal axes of the conventional cell. r²SCAN0 is meant for wide gaps. In our tests, those that it put under 5 eV were 0.8 eV too wide on average.", "Spin–orbit coupling, which is left out, may narrow this gap. In our tests on 266 insulators with bismuth, pooled over methods from PBE and r²SCAN to hybrids and G₀W₀, it took 0.45 eV off the gap in the median, and up to 1.7."]}, "structure": {"cell": {"a": 23.236, "b": 6.764, "c": 18.947, "beta": 120.71}, "sites": [["Tl", "8f", 0.0079, 0.0459, 0.3836], ["Tl", "8f", 0.1779, 0.5002, 0.5289], ["Bi", "8f", 0.1626, 0.4384, 0.7477], ["P", "8f", 0.0491, 0.4704, 0.8079], ["P", "8f", 0.1632, 0.0079, 0.1365], ["S", "8f", 0.0292, 0.4725, 0.8977], ["S", "8f", 0.0969, 0.2211, 0.8046], ["S", "8f", 0.1004, 0.2241, 0.5846], ["S", "8f", 0.0997, 0.2935, 0.302], ["S", "8f", 0.108, 0.2574, 0.1042], ["S", "8f", 0.2157, 0.0358, 0.7613], ["S", "8f", 0.2315, 0.0182, 0.0982]], "relaxed_in": "r²SCAN0", "starting_structure": "a measured one from the Crystallography Open Database", "before_relaxation": {"space_group": "C2/c", "cell": {"a": 22.964, "b": 6.694, "c": 18.472, "beta": 121.2}, "sites": [["Tl", "8f", 0.011, 0.0234, 0.3864], ["Tl", "8f", 0.1819, 0.4988, 0.5269], ["Bi", "8f", 0.1605, 0.4558, 0.7454], ["P", "8f", 0.0488, 0.4824, 0.8112], ["P", "8f", 0.1624, 0.0021, 0.1348], ["S", "8f", 0.0242, 0.4837, 0.8996], ["S", "8f", 0.0985, 0.2295, 0.8104], ["S", "8f", 0.0986, 0.2356, 0.5827], ["S", "8f", 0.1015, 0.2754, 0.3088], ["S", "8f", 0.1048, 0.252, 0.0982], ["S", "8f", 0.2168, 0.0349, 0.7642], ["S", "8f", 0.2305, 0.0085, 0.0931]]}}, "values": {"volume_Å3_per_atom": 26.67, "density_g_per_cm3": 4.69, "formation_energy_eV_per_atom": -0.491, "band_gap_eV": 3.84, "least_direct_gap_eV": 3.9, "magnetic_order": "none"}, "measured": ["Measured at 175 K: a = 22.964 Å, b = 6.694 Å, c = 18.472 Å and β = 121.20° (McGuire et al., Chemistry of Materials, 2005; COD 4000519). The relaxed volume is 5.4% larger. In the measured cell, the relaxed fractional coordinates put every atom within 0.17 Å of its measured place."], "notes_on_the_results": {"notes": ["Relaxed Tl₂BiP₂S₇: space group C2/c, 48 atoms in the primitive cell, 26.67 Å³ per atom, 4.69 g/cm³", "Neighbours: Tl1 has 9 S at 3.16 to 3.62 Å [1 more S at 4.14 Å]. Tl2 has 5 S at 3.06 to 3.50 Å [1 more S at 3.73 Å]. Bi has 7 S at 2.71 to 3.12 Å. P1 has 3 S (1 at 1.98, 1 at 2.02 and 1 at 2.04 Å) and 1 P at 2.22 Å. P2 has 4 S (2 at 2.02 and 2 at 2.05 Å). S1 has 1 P at 1.98 Å and 3 Tl (1 at 3.06, 1 at 3.29 and 1 at 3.53 Å). S2 and S4 have 1 P at 2.02 to 2.04 Å, 1 Bi at 2.71 to 2.83 Å (P–S–Bi 86 to 89°) and 2 Tl at 3.53 to 3.62 Å. S3 has 1 P at 2.02 Å, 1 Bi at 3.03 Å and 3 Tl (1 at 3.13, 1 at 3.40 and 1 at 3.50 Å). S5 has 1 P at 2.02 Å, 1 Bi at 3.12 Å and 2 Tl at 3.12 and 3.16 Å. S6 has 1 P at 2.05 Å, 2 Bi at 2.95 and 2.99 Å and 1 Tl at 3.46 Å. S7 has 1 P at 2.05 Å, 1 Bi at 2.71 Å (P–S–Bi 94°) and 1 Tl at 3.50 Å. The shortest Bi–P distance is 3.37 Å and Tl–P 3.71 Å.", "DFT ends in this structure both from the starting structure and from a learned potential's guess. Those two relaxations were in r²SCAN, from whose result r²SCAN0 went on.", "Formation energy: −0.491 eV per atom, from hcp Tl (space group P6_3/mmc), rhombohedral Bi (space group R-3m), black P (space group Cmce; measured enthalpies usually start from red P or else from white P, which lies higher) and orthorhombic S₈ (space group Fddd).", "Magnetism: no moments.", "r²SCAN had relaxed the crystal to 26.66 Å³ per atom.", "Band gap (r²SCAN0): 3.84 eV, indirect, from a point near k = (1, 0.38, 0) to a point near k = (0.33, 0, 0.33). The least direct gap is 3.90 eV, at Γ. Spin–orbit coupling, which is left out, may narrow this gap. In our tests on 266 insulators with bismuth, pooled over methods from PBE and r²SCAN to hybrids and G₀W₀, it took 0.45 eV off the gap in the median, and up to 1.7. On this structure r²SCAN's gap is 2.49 eV, and its least direct gap is 2.54 eV. Here k is in the reciprocal axes of the conventional cell. r²SCAN0 is meant for wide gaps. In our tests, those that it put under 5 eV were 0.8 eV too wide on average."]}, "run_times": {"this_calculation": ["The learned potential PET-MAD, first guess at the structure, which DFT may not use (48 atoms): 35 s on 4 vCPUs (AMD EPYC).", "r²SCAN single point, 3 runs (48 atoms): from 16 s (36 k-points) to 37 s (10 k-points, spin-polarised) on 16 vCPUs, summing to 74 s.", "r²SCAN single point (48 atoms, 5 k-points): 29 s on 4 vCPUs (Intel Xeon).", "r²SCAN relaxation, 4 runs (48 atoms): from 16 s (9 k-points, 6 steps) to 39 s (10 k-points, 9 steps) on 16 vCPUs (AMD EPYC), summing to 98 s.", "r²SCAN0 relaxation (48 atoms, 5 k-points, 8 steps): 2.0 min on 32 vCPUs (AMD EPYC).", "r²SCAN single point with band energies, 2 runs (48 atoms, 10 k-points): 22 s (bands at 23 k-points) and 63 s (bands at 28 k-points) on 16 vCPUs (AMD EPYC).", "r²SCAN0 single point with band energies (48 atoms, 5 k-points, bands at 4 k-points): 62 s on 32 vCPUs (AMD EPYC).", "Together these used 2.8 vCPU-hours."]}}